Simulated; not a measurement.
{"formula": "Li2Tl2USe4", "space_group": "C2/m", "property": "orbital make-up of the electronic states", "method": {"name": "r²SCAN+rVV10, with Löwdin's projections of the states", "program": "our DFT code", "known_error": "In our tests on 61 crystals, our DFT code and VASP agreed within 0.05 eV on a centre and 1 point on a share nine times in ten, but another choice of orbitals often changes a share by 10 to 60% of itself, and typically moves a centre by 0.1 eV, or by 0.3 for an early metal's d and 0.7 for a metal's p."}, "notes": ["Our DFT code projects the states on free atoms' orbitals, made orthogonal by Löwdin's method, and our own script averages over energy, so counts and shares are approximate.", "A shell's centre is the mean energy of the middle 80% of its filled states, over all its element's atoms, and its marks are the means around their 10% and 90% points. Its count includes its share of the bonds, so a formally empty shell has one too.", "Energies are from the valence-band top, and states are counted down to −12 eV, or −17 for Tl 6s, Tl 6p, U 6d and Se 4p. A shell may have gaps between its marks, so its centre is a mean and needn't be a level. Weight in a distant band can pull a mark far out, and the centre too.", "In reality the 5f states of U are much changed by spin–orbit coupling and by correlation, which are left out, so their figures are only a rough guide.", "The shares of the highest filled and the lowest empty state are means over any states that are degenerate with them. Those within 0.3 eV can differ, since a flatter band nearby can outweigh that state.", "The rest of the states lies in shells that aren't named, such as most elements' outer s, or in no orbital, as between the atoms. Most metals' empty p shells aren't projected on, so their neighbours' counts and shares take in part of that weight.", "The d shell of U is wide enough to take in part of the neighbours' states, so its weight in the filled states can be too high.", "These states are calculated without spin–orbit coupling, which would split Se 4p and Tl 6p.", "The remaining notes are on the crystal's structure and ground state.", "A partly filled 5f shell has several states in r²SCAN, and a calculation can end in one that is up to 0.1 eV per atom above the lowest, with another gap and another ranking of the magnetic orders.", "The ground state's moments on uranium are the spins alone, without the orbital moments that spin–orbit coupling brings. The real moments on uranium, and their order, may be quite different, or they may vanish.", "r²SCAN puts the filled 5f levels of uranium too high and the empty ones too low, so the real gap may be much wider than r²SCAN's.", "r²SCAN+rVV10 can choose the wrong magnetic order, or give one to a crystal that really has none."], "caution": "The crystal's structure or ground state is in some doubt; see the notes after the results.", "structure": {"cell": {"a": 14.113, "b": 4.283, "c": 9.568, "beta": 126.77}, "sites": [["Li", "4i", 0.3064, 0, 0.6319], ["Tl", "4i", 0.3856, 0, 0.2835], ["U", "2a", 0, 0, 0], ["Se", "4i", 0.0892, 0, 0.3537], ["Se", "4i", 0.3408, 0, 0.9268]], "relaxed_in": "r²SCAN+rVV10", "starting_structure": "a calculated one, made by putting other elements into a structure from the Materials Project or the Crystallography Open Database and relaxing it with the learned potential PET-OMat"}, "values": {"filled_shells": {"Tl 6s": {"electrons_per_atom": 1.9, "centre_eV": -4.88, "lower_mark_eV": -6.4, "upper_mark_eV": -1.5}, "Tl 6p": {"electrons_per_atom": 1.0, "centre_eV": null, "lower_mark_eV": null, "upper_mark_eV": -1.9}, "U 6d": {"electrons_per_atom": 2.4, "centre_eV": null, "lower_mark_eV": null, "upper_mark_eV": -1.9}, "U 5f": {"electrons_per_atom": 2.9, "centre_eV": -0.85, "lower_mark_eV": -2.3, "upper_mark_eV": -0.2}, "Se 4p": {"electrons_per_atom": 4.6, "centre_eV": -2.48, "lower_mark_eV": -4.1, "upper_mark_eV": -1.5}}, "shares_within_0.3_eV_of_the_valence_band_top_percent": {"U 5f": 81, "Se 4p": 12, "U 6d": 3, "Tl 6p": 1, "Tl 6s": 1, "the rest": 1}, "shares_within_0.3_eV_of_the_conduction_band_bottom_percent": {"U 5f": 81, "Se 4p": 12, "Tl 6p": 4, "the rest": 3}, "shares_of_the_highest_filled_state_percent": {"U 5f": 80, "Se 4p": 18, "Tl 6p": 1, "the rest": 1}, "shares_of_the_lowest_empty_state_percent": {"U 5f": 81, "Tl 6p": 9, "Se 4p": 8, "the rest": 2}, "other_spins_edge_below_the_valence_band_top_eV": 0.84, "other_spins_edge_above_the_conduction_band_bottom_eV": 0.83, "top_and_bottom_have_opposite_spins": false}, "ground_state": {"method": "r²SCAN+rVV10", "program": "our DFT code", "energy_above_hull_meV_per_atom": 0, "magnetic_order": "ferromagnetic", "kind_of_order_is_decided_in_this_method": false}, "notes_on_the_results": {"notes": ["Part of Tl 6p lies far down, among the s bands, which pull its lower mark down to −12.6 eV, and can pull its centre too, which comes out at −4.32 eV, so neither is given as a value.", "Part of U 6d lies far down, among the s bands, which pull its lower mark down to −12.8 eV, and can pull its centre too, which comes out at −4.29 eV, so neither is given as a value.", "The remaining notes are on the crystal's structure and ground state.", "The magnetic order is undecided, since the lowest states are too close to rank with confidence.", "The gap depends on the order: in r²SCAN+rVV10 and on the same k-points, another state, with opposed spins and no net moment, has a gap that is 0.07 eV wider."]}, "run_times": {"this_property": ["Our DFT code, r²SCAN+rVV10 single point with density of states (9 atoms, 8×8×8 k-mesh, 14×14×14 k-mesh for the density of states, spin-polarised): 12 min on 16 vCPUs (Intel Xeon)."]}}